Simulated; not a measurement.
{"material": "Ti₂Pd on ZnO(10-10)", "family": "contacts to zinc oxide and gallium oxide", "design": {"semiconductor": "ZnO", "face": "(10-10)", "contact": "Ti2Pd"}, "name": "Ti₂Pd on ZnO(10-10)", "semiconductor": "ZnO", "semiconductor_face": "(10-10)", "contact": "Ti2Pd", "contact_structure": "relaxed from COD 1522585", "contact_space_group": "I4/mmm", "spin": "none, so any magnetic order is left out", "terminating_element": null, "segregated_element": null, "method": "Periodic cells of alternating semiconductor and contact, each with two interfaces and its own orientation of the contact, which takes the strain. The learned potential PET-MAD chose each cell's endings and arrangement. Our DFT code then relaxed all but the semiconductor's middle in r²SCAN (PAW, 480 eV). A barrier joins r²SCAN's Fermi level to the bulk's HSE06 band edges through the electrostatic potential in that middle, with spin–orbit coupling in the valence edge. It and the interface energy are means of the cell's two interfaces. The interface energy is against the bulk semiconductor and the strained contact, whose strain energy is the learned potential's, at the chemical potentials given, which are in the middle of any range that is left free, and against the pure element for any added atoms. That with no reservoir has each cell at the potentials that favour it least, of those that the two crystals allow. A relaxation has settled once its forces are under 0.12 eV/Å and the next step promises under 0.03 eV, or once they are under 0.35 eV/Å and two steps have gained under 0.03 eV.", "check_against_measurements": {"summary": "This method failed its comparison with measurements on such contacts. Against published electron barriers of 28 contacts on ZnO and β-Ga₂O₃, it was 0.57 eV off (root mean square), and 0.28 eV too low on average. The difference between two contacts was 0.75 eV off, which is worse than the 0.25 eV of predicting none, as it makes barriers vary with the metal far more than measured ones do. Compounds and interface energies are unchecked. That comparison came before the search was made to favour stoichiometric faces, and a rerun of most of its cases was still worse than predicting none. The calculated gaps of ZnO and β-Ga₂O₃ are only 2.50 and 4.19 eV, against a measured 3.35 (as quoted in Allen's thesis, University of Canterbury, 2008) and 4.88 (as quoted by Mock et al., Physical Review B 96, 245205, 2017), so hole barriers are probably too low. So these values are this method's, and aren't known to be a real contact's.", "properties": {}}, "notes": ["every interface is clean and at 0 K; the search lets the outer 3 to 4 Å of each crystal mix, which for a reactive metal can take up most or all of the contact, as that may be only 11 Å thick", "the search is short and can miss the lowest arrangement, and the barriers have no image lowering or band bending", "the k-mesh is shifted to leave out the zone's centre, so states at a band's very edge aren't sampled; a negative barrier means that the Fermi level lies in the band, and its size is rough", "VASP supplied the band edges' small steps from the k-mesh to the true extrema, and the spin–orbit shift", "in choosing the cells, any more or less O than a stoichiometric face has was priced at whichever end of the semiconductor's range of chemical potentials favours it least"], "caution": "Some of these results are doubtful; see the notes after them.", "electron_barrier_eV": -0.19, "hole_barrier_eV": 2.69, "hse06_band_gap_eV": 2.5, "interface_energy_J_per_m2": -1.62, "interface_energy_with_no_reservoir_J_per_m2": -0.56, "values_are": "means over the cells", "cells_without_a_result": 0, "barrier_standard_error_eV": 0.19, "barrier_standard_error_is": "from the 0.27 eV by which such a contact's cells usually scatter", "chemical_potentials_against_the_elements_eV": {"Zn": -1.64, "O": -1.64, "Ti": -0.35, "Pd": -0.7}, "cells": [{"contact_face": "(110)", "contact_strains_percent": [5.2, -1.6], "area_angstrom2": 67.7, "formula": "O68Pd21Ti41Zn63", "electron_barrier_eV": -0.13, "hole_barrier_eV": 2.63, "interface_energy_J_per_m2": -1.78, "rough_electron_barriers_at_the_semiconductors_upper_and_lower_faces_from_the_field_in_its_middle_eV": [0.03, -0.29], "k_mesh": [4, 4, 1], "largest_force_eV_per_angstrom": 0.1, "relaxation_settled": true, "thickest_mixed_layer_angstrom": 2.5, "contact_atoms": 62, "contact_atoms_over_3.6_angstrom_from_the_semiconductors": 30, "structure_from_the_learned_potential": {"lattice_angstrom": [[6.478, 5.226, 0.0], [-6.478, 5.226, 0.0], [2.822, 2.479, 37.892]], "species": ["Pd", "Pd", "Ti", "Ti", "Ti", "Ti", "Ti", "Ti", "Pd", "O", "Pd", "Pd", "O", "Pd", "Ti", "Ti", "Ti", "Ti", "Ti", "O", "O", "Zn", "Zn", "O", "Zn", "O", "Zn", "O", "Zn", "Zn", "O", "Zn", "O", "O", "Zn", "O", "O", "O", "Zn", "Zn", "O", "Zn", "Zn", "Zn", "O", "Zn", "O", "Zn", "O", "Zn", "O", "Zn", "O", "Zn", "O", "Zn", "O", "Zn", "O", "Zn", "O", "Zn", "O", "Zn", "O", "Zn", "O", "Zn", "O", "Zn", "O", "Zn", "O", "Zn", "O", "Zn", "O", "Zn", "O", "Zn", "O", "Zn", "O", "Zn", "O", "Zn", "O", "Zn", "O", "Zn", "O", "Zn", "O", "Zn", "O", "Zn", "O", "Zn", "O", "Zn", "O", "Zn", "O", "Zn", "O", "Zn", "O", "Zn", "Zn", "Zn", "Zn", "O", "O", "O", "O", "Zn", "O", "Zn", "Zn", "O", "O", "O", "Zn", "Zn", "O", "Zn", "Zn", "O", "O", "Zn", "O", "Zn", "O", "Zn", "Zn", "O", "Zn", "O", "O", "Zn", "Zn", "Ti", "O", "O", "Zn", "O", "O", "Ti", "Ti", "Ti", "Ti", "Ti", "Pd", "Pd", "Pd", "O", "O", "Ti", "Ti", "Ti", "Ti", "Ti", "Pd", "Pd", "Ti", "Pd", "Ti", "Ti", "Ti", "Ti", "Ti", "Ti", "Pd", "Pd", "Pd", "Ti", "Ti", "Ti", "Ti", "Ti", "Ti", "Pd", "Pd", "Pd", "Ti", "Ti", "Ti", "Ti", "Ti", "Ti", "Pd", "Pd", "Pd"], "cartesian_positions_angstrom": [[-1.534, 3.334, -13.517], [0.66, 8.56, -13.522], [0.765, 4.876, -13.485], [-1.398, 6.735, -13.277], [2.804, 6.826, -13.326], [0.536, 1.36, -13.257], [4.884, 4.801, -13.23], [-3.612, 4.968, -13.143], [2.714, 2.918, -13.082], [3.921, 5.986, -11.979], [0.21, 3.378, -11.503], [0.788, 6.578, -11.469], [-3.712, 4.742, -11.19], [-1.69, 8.174, -11.158], [0.821, 9.455, -11.136], [2.753, 4.824, -10.917], [-4.511, 6.648, -10.747], [-1.124, 1.049, -10.658], [-1.9, 5.419, -10.412], [-6.092, 5.571, -9.699], [3.713, 5.872, -9.474], [2.473, 7.546, -9.452], [-0.105, 7.501, -9.27], [-3.265, 6.112, -9.212], [0.546, 3.491, -9.152], [-0.615, 5.407, -9.086], [3.335, 2.917, -9.096], [-3.29, 3.169, -7.707], [0.036, 10.382, -7.595], [-3.243, 5.15, -7.481], [-0.048, 8.387, -7.519], [3.292, 5.284, -7.479], [0.045, 3.263, -7.324], [3.259, 3.323, -7.243], [-0.064, 5.239, -7.154], [4.945, 5.852, -6.631], [-4.879, 5.783, -6.59], [1.66, 5.892, -6.575], [-1.674, 2.602, -6.636], [1.628, 7.878, -6.559], [-1.73, 5.851, -6.434], [-1.6, 7.82, -6.429], [1.636, 2.522, -6.445], [1.634, 5.236, -4.647], [1.617, 3.261, -4.643], [-1.633, 5.167, -4.576], [-1.635, 3.198, -4.744], [4.868, 5.273, -4.689], [-1.609, 8.518, -4.628], [-4.864, 5.225, -4.654], [1.624, 8.468, -4.711], [0.0, 2.62, -3.74], [0.0, 0.64, -3.74], [-3.239, 2.62, -3.74], [3.239, 5.866, -3.74], [3.239, 2.62, -3.74], [-3.239, 5.866, -3.74], [0.0, 7.846, -3.74], [0.0, 5.866, -3.74], [3.239, 5.233, -1.87], [3.239, 3.253, -1.87], [0.0, 5.233, -1.87], [0.0, 3.253, -1.87], [0.0, 0.008, -1.87], [0.0, 8.479, -1.87], [-3.239, 5.233, -1.87], [-3.239, 3.253, -1.87], [1.619, 2.62, -0.935], [-4.858, 5.866, -0.935], [-1.619, 2.62, -0.935], [4.858, 5.866, -0.935], [-1.619, 7.846, -0.935], [-1.619, 5.866, -0.935], [1.619, 7.846, -0.935], [1.619, 5.866, -0.935], [4.858, 5.233, 0.935], [-1.619, 8.479, 0.935], [1.619, 5.233, 0.935], [1.619, 3.253, 0.935], [-4.858, 5.233, 0.935], [1.619, 8.479, 0.935], [-1.619, 5.233, 0.935], [-1.619, 3.253, 0.935], [3.239, 2.62, 1.87], [-3.239, 5.866, 1.87], [0.0, 2.62, 1.87], [0.0, 0.64, 1.87], [0.0, 7.846, 1.87], [0.0, 5.866, 1.87], [-3.239, 2.62, 1.87], [3.239, 5.866, 1.87], [0.0, 0.008, 3.74], [0.0, 8.479, 3.74], [3.239, 5.233, 3.74], [3.239, 3.253, 3.74], [-3.239, 5.233, 3.74], [-3.239, 3.253, 3.74], [0.0, 5.233, 3.74], [0.0, 3.253, 3.74], [-1.617, 7.842, 4.645], [-1.619, 5.861, 4.683], [1.618, 2.61, 4.64], [-4.857, 5.857, 4.682], [1.62, 7.844, 4.659], [1.617, 5.865, 4.677], [-1.621, 2.622, 4.66], [4.86, 5.869, 4.675], [-1.605, 5.217, 6.528], [-4.856, 5.214, 6.533], [4.858, 5.237, 6.524], [1.606, 5.224, 6.53], [1.618, 3.242, 6.516], [-1.608, 8.478, 6.526], [1.61, 8.462, 6.554], [-1.629, 3.236, 6.556], [-3.237, 7.803, 7.368], [3.23, 5.871, 7.459], [-0.009, 7.809, 7.435], [0.009, 2.617, 7.434], [-3.24, 5.825, 7.48], [0.011, 0.631, 7.489], [0.002, 5.838, 7.504], [3.226, 7.85, 7.47], [3.208, 5.169, 9.268], [3.276, 3.188, 9.262], [-0.045, 10.367, 9.286], [-2.909, 5.278, 9.351], [0.046, 3.286, 9.315], [-0.062, 8.408, 9.362], [-0.212, 5.307, 9.426], [-3.283, 3.29, 9.396], [-1.647, 7.41, 10.082], [4.828, 5.964, 10.107], [-1.6, 2.717, 10.157], [1.705, 2.667, 10.224], [1.596, 5.818, 10.287], [1.575, 7.776, 10.209], [-4.817, 5.618, 10.317], [-1.953, 8.273, 11.938], [4.841, 5.683, 11.974], [1.867, 4.923, 12.013], [-4.682, 5.106, 12.068], [-1.536, 3.504, 12.154], [1.209, 8.508, 12.236], [0.562, 2.654, 12.307], [-3.058, 5.82, 12.742], [-0.347, 6.772, 13.634], [-3.296, 7.728, 13.146], [-1.24, 5.16, 13.098], [-0.612, 8.767, 13.302], [-1.832, 2.639, 13.865], [1.533, 7.166, 13.776], [0.171, 0.719, 13.813], [3.463, 5.537, 14.019], [1.126, 3.919, 14.314], [-2.073, 8.247, 14.559], [-3.688, 3.195, 14.541], [1.332, 9.243, 15.742], [-0.718, 7.282, 15.718], [3.408, 3.809, 16.043], [-0.805, 4.097, 16.088], [1.148, 2.012, 16.031], [1.474, 5.796, 16.228], [5.397, 5.742, 16.17], [3.491, 7.55, 16.25], [-3.001, 5.71, 16.129], [-3.033, 7.314, 18.129], [1.409, 7.547, 18.139], [-0.877, 2.178, 18.214], [-2.933, 4.151, 18.236], [1.304, 3.92, 18.172], [-0.872, 9.098, 18.042], [3.484, 5.551, 18.237], [-5.279, 5.565, 18.073], [-0.711, 5.843, 18.148], [1.278, 2.075, 20.287], [-0.774, 7.477, 20.293], [3.541, 7.399, 20.29], [1.376, 9.254, 20.291], [-0.769, 4.024, 20.333], [3.434, 3.903, 20.275], [1.363, 5.772, 20.29], [5.619, 5.539, 20.286], [-2.89, 5.811, 20.363], [-0.829, 2.096, 22.471], [-2.995, 7.456, 22.435], [1.385, 7.478, 22.426], [-0.819, 9.213, 22.516], [-2.895, 4.015, 22.389], [1.268, 3.929, 22.456], [-0.784, 5.849, 22.44], [3.489, 5.536, 22.4], [-5.137, 5.641, 22.443]]}, "structure_relaxed_in_r2scan": {"lattice_angstrom": [[6.478, 5.226, 0.0], [-6.478, 5.226, 0.0], [2.876, 2.446, 37.832]], "species": ["Pd", "Pd", "Ti", "Ti", "Ti", "Ti", "Ti", "Ti", "Pd", "O", "Pd", "Pd", "O", "Pd", "Ti", "Ti", "Ti", "Ti", "Ti", "O", "O", "Zn", "Zn", "O", "Zn", "O", "Zn", "O", "Zn", "Zn", "O", "Zn", "O", "O", "Zn", "O", "O", "O", "Zn", "Zn", "O", "Zn", "Zn", "Zn", "O", "Zn", "O", "Zn", "O", "Zn", "O", "Zn", "O", "Zn", "O", "Zn", "O", "Zn", "O", "Zn", "O", "Zn", "O", "Zn", "O", "Zn", "O", "Zn", "O", "Zn", "O", "Zn", "O", "Zn", "O", "Zn", "O", "Zn", "O", "Zn", "O", "Zn", "O", "Zn", "O", "Zn", "O", "Zn", "O", "Zn", "O", "Zn", "O", "Zn", "O", "Zn", "O", "Zn", "O", "Zn", "O", "Zn", "O", "Zn", "O", "Zn", "O", "Zn", "Zn", "Zn", "Zn", "O", "O", "O", "O", "Zn", "O", "Zn", "Zn", "O", "O", "O", "Zn", "Zn", "O", "Zn", "Zn", "O", "O", "Zn", "O", "Zn", "O", "Zn", "Zn", "O", "Zn", "O", "O", "Zn", "Zn", "Ti", "O", "O", "Zn", "O", "O", "Ti", "Ti", "Ti", "Ti", "Ti", "Pd", "Pd", "Pd", "O", "O", "Ti", "Ti", "Ti", "Ti", "Ti", "Pd", "Pd", "Ti", "Pd", "Ti", "Ti", "Ti", "Ti", "Ti", "Ti", "Pd", "Pd", "Pd", "Ti", "Ti", "Ti", "Ti", "Ti", "Ti", "Pd", "Pd", "Pd", "Ti", "Ti", "Ti", "Ti", "Ti", "Ti", "Pd", "Pd", "Pd"], "cartesian_positions_angstrom": [[-1.614, 3.384, -13.495], [0.618, 8.581, -13.52], [0.747, 4.786, -13.406], [-1.454, 6.739, -13.23], [2.768, 6.847, -13.28], [0.5, 1.392, -13.241], [4.849, 4.807, -13.186], [-3.68, 4.98, -13.135], [2.701, 2.869, -12.959], [3.91, 6.01, -11.972], [0.048, 3.307, -11.446], [0.759, 6.599, -11.486], [-3.747, 4.742, -11.182], [-1.686, 8.208, -11.138], [0.773, 9.465, -11.138], [2.76, 4.841, -10.882], [-4.527, 6.659, -10.735], [-1.146, 1.061, -10.614], [-1.896, 5.35, -10.452], [-6.099, 5.576, -9.682], [3.677, 5.931, -9.446], [2.468, 7.6, -9.47], [-0.13, 7.512, -9.277], [-3.249, 6.121, -9.244], [0.648, 3.571, -9.168], [-0.628, 5.445, -9.086], [3.332, 2.937, -9.094], [-3.279, 3.188, -7.693], [0.052, 10.376, -7.62], [-3.226, 5.173, -7.518], [-0.033, 8.393, -7.492], [3.299, 5.287, -7.507], [0.063, 3.283, -7.34], [3.28, 3.332, -7.216], [-0.061, 5.26, -7.188], [4.959, 5.859, -6.638], [-4.87, 5.793, -6.598], [1.667, 5.898, -6.57], [-1.651, 2.612, -6.666], [1.647, 7.888, -6.561], [-1.727, 5.86, -6.426], [-1.586, 7.828, -6.419], [1.643, 2.539, -6.462], [1.636, 5.233, -4.668], [1.617, 3.258, -4.636], [-1.634, 5.163, -4.592], [-1.633, 3.195, -4.74], [4.868, 5.278, -4.714], [-1.607, 8.528, -4.606], [-4.864, 5.232, -4.678], [1.624, 8.476, -4.697], [0.0, 2.62, -3.74], [0.0, 0.64, -3.74], [-3.239, 2.62, -3.74], [3.239, 5.866, -3.74], [3.239, 2.62, -3.74], [-3.239, 5.866, -3.74], [0.0, 7.846, -3.74], [0.0, 5.866, -3.74], [3.239, 5.233, -1.87], [3.239, 3.253, -1.87], [0.0, 5.233, -1.87], [0.0, 3.253, -1.87], [0.0, 0.008, -1.87], [0.0, 8.479, -1.87], [-3.239, 5.233, -1.87], [-3.239, 3.253, -1.87], [1.619, 2.62, -0.935], [-4.858, 5.866, -0.935], [-1.619, 2.62, -0.935], [4.858, 5.866, -0.935], [-1.619, 7.846, -0.935], [-1.619, 5.866, -0.935], [1.619, 7.846, -0.935], [1.619, 5.866, -0.935], [4.858, 5.233, 0.935], [-1.619, 8.479, 0.935], [1.619, 5.233, 0.935], [1.619, 3.253, 0.935], [-4.858, 5.233, 0.935], [1.619, 8.479, 0.935], [-1.619, 5.233, 0.935], [-1.619, 3.253, 0.935], [3.239, 2.62, 1.87], [-3.239, 5.866, 1.87], [0.0, 2.62, 1.87], [0.0, 0.64, 1.87], [0.0, 7.846, 1.87], [0.0, 5.866, 1.87], [-3.239, 2.62, 1.87], [3.239, 5.866, 1.87], [0.0, 0.008, 3.74], [0.0, 8.479, 3.74], [3.239, 5.233, 3.74], [3.239, 3.253, 3.74], [-3.239, 5.233, 3.74], [-3.239, 3.253, 3.74], [0.0, 5.233, 3.74], [0.0, 3.253, 3.74], [-1.617, 7.845, 4.662], [-1.619, 5.864, 4.675], [1.617, 2.611, 4.654], [-4.858, 5.857, 4.676], [1.621, 7.845, 4.676], [1.618, 5.866, 4.672], [-1.622, 2.623, 4.678], [4.859, 5.869, 4.674], [-1.605, 5.221, 6.534], [-4.855, 5.217, 6.542], [4.855, 5.245, 6.539], [1.606, 5.229, 6.54], [1.613, 3.247, 6.519], [-1.61, 8.487, 6.53], [1.616, 8.464, 6.559], [-1.63, 3.238, 6.563], [-3.242, 7.815, 7.401], [3.225, 5.878, 7.46], [-0.01, 7.824, 7.466], [0.01, 2.626, 7.476], [-3.238, 5.837, 7.466], [0.011, 0.638, 7.475], [0.002, 5.851, 7.487], [3.228, 7.859, 7.512], [3.2, 5.185, 9.292], [3.263, 3.205, 9.274], [-0.022, 10.393, 9.303], [-2.925, 5.302, 9.358], [0.044, 3.314, 9.328], [-0.049, 8.425, 9.374], [-0.224, 5.323, 9.419], [-3.274, 3.308, 9.416], [-1.656, 7.456, 10.114], [4.836, 5.988, 10.079], [-1.595, 2.749, 10.232], [1.702, 2.661, 10.29], [1.565, 5.819, 10.271], [1.579, 7.781, 10.27], [-4.784, 5.682, 10.254], [-1.945, 8.237, 11.954], [4.862, 5.694, 11.961], [1.895, 4.908, 12.014], [-4.675, 5.126, 12.043], [-1.436, 3.491, 12.16], [1.256, 8.512, 12.224], [0.568, 2.704, 12.37], [-3.015, 5.765, 12.67], [-0.356, 6.806, 13.609], [-3.319, 7.644, 13.204], [-1.235, 5.152, 13.224], [-0.589, 8.768, 13.252], [-1.823, 2.584, 13.866], [1.541, 7.119, 13.781], [0.22, 0.732, 13.823], [3.454, 5.497, 13.976], [1.096, 3.994, 14.368], [-2.055, 8.388, 14.536], [-3.691, 3.159, 14.533], [1.396, 9.279, 15.728], [-0.747, 7.31, 15.689], [3.353, 3.833, 16.017], [-0.829, 4.063, 16.057], [1.201, 1.92, 15.959], [1.469, 5.87, 16.253], [5.382, 5.74, 16.137], [3.495, 7.512, 16.233], [-2.96, 5.723, 16.068], [-3.009, 7.283, 18.108], [1.389, 7.571, 18.137], [-0.911, 2.167, 18.188], [-2.969, 4.172, 18.204], [1.296, 3.826, 18.104], [-0.878, 9.109, 18.039], [3.456, 5.495, 18.222], [-5.287, 5.604, 18.06], [-0.714, 5.806, 18.128], [1.294, 2.055, 20.268], [-0.79, 7.464, 20.284], [3.489, 7.456, 20.246], [1.334, 9.286, 20.288], [-0.779, 3.974, 20.279], [3.432, 3.887, 20.249], [1.34, 5.737, 20.238], [5.585, 5.605, 20.26], [-2.899, 5.741, 20.356], [-0.838, 2.137, 22.435], [-2.987, 7.427, 22.393], [1.334, 7.448, 22.386], [-0.845, 9.245, 22.488], [-2.951, 3.954, 22.401], [1.297, 3.885, 22.422], [-0.786, 5.7, 22.395], [3.463, 5.588, 22.334], [-5.17, 5.654, 22.45]]}}, {"contact_face": "(101)", "contact_strains_percent": [4.4, 0.4], "area_angstrom2": 67.7, "formula": "O60Pd16Ti40Zn56", "electron_barrier_eV": -0.25, "hole_barrier_eV": 2.75, "interface_energy_J_per_m2": -1.46, "rough_electron_barriers_at_the_semiconductors_upper_and_lower_faces_from_the_field_in_its_middle_eV": [-0.57, 0.08], "k_mesh": [4, 4, 1], "largest_force_eV_per_angstrom": 0.089, "relaxation_settled": true, "thickest_mixed_layer_angstrom": 1.1, "contact_atoms": 56, "contact_atoms_over_3.6_angstrom_from_the_semiconductors": 30, "structure_from_the_learned_potential": {"lattice_angstrom": [[6.478, 0.0, 0.0], [0.0, 10.451, 0.0], [-0.8, 2.524, 33.634]], "species": ["Ti", "Ti", "Ti", "Ti", "Pd", "Pd", "Pd", "Pd", "Ti", "Ti", "Ti", "Ti", "O", "O", "Ti", "Ti", "Ti", "Ti", "O", "O", "O", "O", "Zn", "Zn", "Zn", "Zn", "Zn", "Zn", "O", "O", "Zn", "Zn", "O", "O", "O", "O", "O", "O", "Zn", "Zn", "Zn", "Zn", "Zn", "O", "Zn", "O", "Zn", "O", "Zn", "O", "Zn", "O", "Zn", "O", "Zn", "O", "Zn", "O", "Zn", "O", "Zn", "O", "Zn", "O", "Zn", "O", "Zn", "O", "Zn", "O", "Zn", "O", "Zn", "O", "Zn", "O", "Zn", "O", "Zn", "O", "Zn", "O", "Zn", "O", "Zn", "O", "Zn", "O", "Zn", "O", "Zn", "O", "Zn", "O", "Zn", "O", "Zn", "O", "Zn", "O", "Zn", "O", "Zn", "O", "Zn", "O", "Zn", "Zn", "Zn", "Zn", "O", "O", "O", "O", "O", "O", "O", "O", "Zn", "Zn", "Zn", "Zn", "Zn", "Zn", "Zn", "Zn", "O", "O", "O", "O", "O", "O", "Ti", "Ti", "Ti", "Ti", "Ti", "Ti", "Ti", "Ti", "Pd", "Pd", "Pd", "Pd", "Ti", "Ti", "Ti", "Ti", "Ti", "Ti", "Ti", "Ti", "Pd", "Pd", "Pd", "Pd", "Ti", "Ti", "Ti", "Ti", "Ti", "Ti", "Ti", "Ti", "Pd", "Pd", "Pd", "Pd", "Ti", "Ti", "Ti", "Ti"], "cartesian_positions_angstrom": [[6.48, 9.66, -13.584], [3.231, 9.667, -13.582], [1.617, 4.496, -13.479], [4.856, 4.493, -13.472], [4.864, 1.171, -12.761], [1.607, 1.177, -12.76], [3.24, 6.637, -12.698], [6.47, 6.634, -12.697], [3.236, 3.011, -11.667], [6.471, 3.018, -11.661], [4.854, 8.508, -11.577], [1.614, 8.48, -11.561], [1.618, 4.057, -11.434], [4.851, 4.048, -11.416], [3.226, 0.236, -10.655], [6.48, 0.234, -10.65], [4.861, 5.767, -10.433], [1.622, 5.731, -10.413], [1.617, 9.86, -10.098], [4.852, 9.899, -10.093], [0.004, 5.427, -9.433], [3.241, 5.426, -9.433], [3.361, 7.852, -9.393], [6.354, 7.853, -9.394], [3.228, 2.2, -8.987], [0.016, 2.199, -8.985], [0.002, 10.498, -7.575], [3.237, 10.497, -7.57], [3.238, 8.498, -7.552], [6.474, 8.498, -7.551], [3.238, 5.168, -7.375], [-0.002, 5.169, -7.375], [3.239, 3.224, -7.354], [0.004, 3.225, -7.353], [1.619, 5.892, -6.584], [4.857, 5.892, -6.581], [4.858, 0.569, -6.536], [1.619, 0.569, -6.53], [1.617, 7.894, -6.588], [4.856, 7.893, -6.572], [4.86, 2.534, -6.441], [1.621, 2.534, -6.435], [4.858, -0.02, -4.643], [4.858, 8.452, -4.701], [4.858, 5.255, -4.654], [4.858, 3.276, -4.651], [1.619, -0.026, -4.64], [1.62, 8.446, -4.709], [1.619, 5.259, -4.657], [1.62, 3.279, -4.648], [3.239, 7.846, -3.74], [3.239, 5.866, -3.74], [3.239, 2.62, -3.74], [3.239, 0.64, -3.74], [6.478, 7.846, -3.74], [6.478, 5.866, -3.74], [6.478, 2.62, -3.74], [6.478, 0.64, -3.74], [6.478, 0.008, -1.87], [6.478, 8.479, -1.87], [6.478, 5.233, -1.87], [6.478, 3.253, -1.87], [3.239, 0.008, -1.87], [3.239, 8.479, -1.87], [3.239, 5.233, -1.87], [3.239, 3.253, -1.87], [4.858, 7.846, -0.935], [4.858, 5.866, -0.935], [4.858, 2.62, -0.935], [4.858, 0.64, -0.935], [1.619, 7.846, -0.935], [1.619, 5.866, -0.935], [1.619, 2.62, -0.935], [1.619, 0.64, -0.935], [1.619, 0.008, 0.935], [1.619, 8.479, 0.935], [1.619, 5.233, 0.935], [1.619, 3.253, 0.935], [4.858, 0.008, 0.935], [4.858, 8.479, 0.935], [4.858, 5.233, 0.935], [4.858, 3.253, 0.935], [6.478, 7.846, 1.87], [6.478, 5.866, 1.87], [6.478, 2.62, 1.87], [6.478, 0.64, 1.87], [3.239, 7.846, 1.87], [3.239, 5.866, 1.87], [3.239, 2.62, 1.87], [3.239, 0.64, 1.87], [3.239, 0.008, 3.74], [3.239, 8.479, 3.74], [3.239, 5.233, 3.74], [3.239, 3.253, 3.74], [6.478, 0.008, 3.74], [6.478, 8.479, 3.74], [6.478, 5.233, 3.74], [6.478, 3.253, 3.74], [1.614, 7.84, 4.65], [1.6, 5.861, 4.692], [1.625, 2.615, 4.65], [1.638, 0.636, 4.692], [4.853, 7.847, 4.635], [4.846, 5.876, 4.648], [4.863, 2.621, 4.635], [4.87, 0.651, 4.648], [4.675, 5.191, 6.441], [5.039, 10.418, 6.442], [1.422, 5.205, 6.524], [1.816, 10.432, 6.525], [4.952, 3.227, 6.58], [4.766, 8.454, 6.58], [1.733, 3.234, 6.6], [1.509, 8.46, 6.6], [0.174, 0.646, 7.366], [3.063, 5.87, 7.366], [6.249, 5.8, 7.434], [3.466, 0.574, 7.437], [3.359, 2.524, 7.421], [6.36, 7.75, 7.419], [3.128, 7.821, 7.437], [0.113, 2.599, 7.441], [3.024, 5.266, 9.214], [0.218, 10.5, 9.216], [4.14, 10.458, 9.237], [5.58, 5.241, 9.238], [5.792, 7.972, 9.619], [3.925, 2.749, 9.621], [0.703, 2.838, 9.666], [2.54, 8.063, 9.665], [1.089, 5.585, 9.762], [2.151, 0.361, 9.766], [2.329, 2.122, 10.44], [0.914, 7.347, 10.438], [5.573, 2.17, 10.515], [4.148, 7.393, 10.514], [2.45, 9.582, 11.255], [0.792, 4.358, 11.256], [5.613, 9.504, 11.354], [4.112, 4.279, 11.355], [4.058, 1.053, 12.46], [5.67, 6.278, 12.457], [0.717, 1.022, 12.497], [2.53, 6.246, 12.49], [0.832, 8.322, 13.27], [2.414, 3.097, 13.274], [5.683, 3.112, 13.321], [4.04, 8.336, 13.318], [0.83, 5.195, 14.276], [2.417, 10.417, 14.277], [4.071, 5.174, 14.309], [5.654, 10.394, 14.312], [0.82, 2.015, 15.258], [2.429, 7.23, 15.257], [4.041, 2.017, 15.246], [5.686, 7.233, 15.246], [0.814, 9.208, 16.229], [2.434, 4.009, 16.235], [4.044, 9.208, 16.231], [5.681, 4.009, 16.238], [0.817, 6.124, 17.171], [2.432, 0.872, 17.154], [4.057, 6.123, 17.17], [5.669, 0.87, 17.152], [0.815, 2.886, 18.123], [2.439, 8.078, 18.186], [4.055, 2.883, 18.121], [5.671, 8.079, 18.183], [0.816, 10.115, 19.087], [2.437, 4.948, 19.103], [4.054, 10.121, 19.09], [5.674, 4.952, 19.101]]}, "structure_relaxed_in_r2scan": {"lattice_angstrom": [[6.478, 0.0, 0.0], [0.0, 10.451, 0.0], [-0.797, 2.419, 33.683]], "species": ["Ti", "Ti", "Ti", "Ti", "Pd", "Pd", "Pd", "Pd", "Ti", "Ti", "Ti", "Ti", "O", "O", "Ti", "Ti", "Ti", "Ti", "O", "O", "O", "O", "Zn", "Zn", "Zn", "Zn", "Zn", "Zn", "O", "O", "Zn", "Zn", "O", "O", "O", "O", "O", "O", "Zn", "Zn", "Zn", "Zn", "Zn", "O", "Zn", "O", "Zn", "O", "Zn", "O", "Zn", "O", "Zn", "O", "Zn", "O", "Zn", "O", "Zn", "O", "Zn", "O", "Zn", "O", "Zn", "O", "Zn", "O", "Zn", "O", "Zn", "O", "Zn", "O", "Zn", "O", "Zn", "O", "Zn", "O", "Zn", "O", "Zn", "O", "Zn", "O", "Zn", "O", "Zn", "O", "Zn", "O", "Zn", "O", "Zn", "O", "Zn", "O", "Zn", "O", "Zn", "O", "Zn", "O", "Zn", "O", "Zn", "Zn", "Zn", "Zn", "O", "O", "O", "O", "O", "O", "O", "O", "Zn", "Zn", "Zn", "Zn", "Zn", "Zn", "Zn", "Zn", "O", "O", "O", "O", "O", "O", "Ti", "Ti", "Ti", "Ti", "Ti", "Ti", "Ti", "Ti", "Pd", "Pd", "Pd", "Pd", "Ti", "Ti", "Ti", "Ti", "Ti", "Ti", "Ti", "Ti", "Pd", "Pd", "Pd", "Pd", "Ti", "Ti", "Ti", "Ti", "Ti", "Ti", "Ti", "Ti", "Pd", "Pd", "Pd", "Pd", "Ti", "Ti", "Ti", "Ti"], "cartesian_positions_angstrom": [[6.475, 9.73, -13.55], [3.238, 9.88, -13.553], [1.644, 4.622, -13.467], [4.823, 4.599, -13.461], [5.067, 1.334, -12.814], [1.412, 1.327, -12.813], [3.258, 6.758, -12.82], [6.447, 6.674, -12.74], [3.229, 2.83, -11.75], [6.468, 3.369, -11.419], [4.833, 8.525, -11.587], [1.644, 8.508, -11.593], [1.812, 4.163, -11.535], [4.646, 4.147, -11.516], [3.233, 0.21, -10.591], [6.481, 0.398, -10.673], [4.89, 5.784, -10.428], [1.592, 5.764, -10.421], [1.55, 9.888, -10.153], [4.927, 9.91, -10.144], [-0.004, 4.925, -9.701], [3.234, 5.527, -9.424], [3.287, 7.838, -9.413], [6.428, 7.864, -9.338], [3.234, 2.188, -8.958], [0.01, 2.22, -8.901], [0.001, 10.548, -7.621], [3.237, 10.504, -7.639], [3.238, 8.487, -7.566], [6.48, 8.553, -7.525], [3.238, 5.202, -7.42], [-0.001, 5.17, -7.434], [3.239, 3.268, -7.344], [0.001, 3.262, -7.274], [1.603, 5.91, -6.609], [4.874, 5.91, -6.61], [4.845, 0.572, -6.518], [1.631, 0.574, -6.515], [1.619, 7.923, -6.596], [4.859, 7.924, -6.593], [4.842, 2.527, -6.431], [1.638, 2.528, -6.429], [4.858, -0.023, -4.665], [4.857, 8.445, -4.691], [4.86, 5.265, -4.692], [4.855, 3.288, -4.631], [1.62, -0.025, -4.663], [1.621, 8.444, -4.691], [1.618, 5.266, -4.692], [1.622, 3.289, -4.63], [3.239, 7.846, -3.74], [3.239, 5.866, -3.74], [3.239, 2.62, -3.74], [3.239, 0.64, -3.74], [6.478, 7.846, -3.74], [6.478, 5.866, -3.74], [6.478, 2.62, -3.74], [6.478, 0.64, -3.74], [6.478, 0.008, -1.87], [6.478, 8.479, -1.87], [6.478, 5.233, -1.87], [6.478, 3.253, -1.87], [3.239, 0.008, -1.87], [3.239, 8.479, -1.87], [3.239, 5.233, -1.87], [3.239, 3.253, -1.87], [4.858, 7.846, -0.935], [4.858, 5.866, -0.935], [4.858, 2.62, -0.935], [4.858, 0.64, -0.935], [1.619, 7.846, -0.935], [1.619, 5.866, -0.935], [1.619, 2.62, -0.935], [1.619, 0.64, -0.935], [1.619, 0.008, 0.935], [1.619, 8.479, 0.935], [1.619, 5.233, 0.935], [1.619, 3.253, 0.935], [4.858, 0.008, 0.935], [4.858, 8.479, 0.935], [4.858, 5.233, 0.935], [4.858, 3.253, 0.935], [6.478, 7.846, 1.87], [6.478, 5.866, 1.87], [6.478, 2.62, 1.87], [6.478, 0.64, 1.87], [3.239, 7.846, 1.87], [3.239, 5.866, 1.87], [3.239, 2.62, 1.87], [3.239, 0.64, 1.87], [3.239, 0.008, 3.74], [3.239, 8.479, 3.74], [3.239, 5.233, 3.74], [3.239, 3.253, 3.74], [6.478, 0.008, 3.74], [6.478, 8.479, 3.74], [6.478, 5.233, 3.74], [6.478, 3.253, 3.74], [1.612, 7.843, 4.677], [1.604, 5.865, 4.668], [1.628, 2.617, 4.677], [1.635, 0.639, 4.669], [4.851, 7.85, 4.671], [4.85, 5.877, 4.639], [4.865, 2.624, 4.671], [4.867, 0.651, 4.639], [4.708, 5.198, 6.453], [5.016, 10.425, 6.453], [1.453, 5.208, 6.516], [1.793, 10.435, 6.517], [4.979, 3.23, 6.603], [4.743, 8.456, 6.602], [1.769, 3.237, 6.608], [1.476, 8.463, 6.607], [0.157, 0.662, 7.334], [3.089, 5.887, 7.332], [6.294, 5.801, 7.423], [3.43, 0.576, 7.424], [3.385, 2.531, 7.487], [6.338, 7.756, 7.484], [3.09, 7.846, 7.489], [0.155, 2.62, 7.491], [3.073, 5.333, 9.196], [0.179, 10.555, 9.197], [4.082, 10.411, 9.227], [5.646, 5.185, 9.227], [5.932, 7.956, 9.569], [3.789, 2.736, 9.573], [0.703, 2.758, 9.624], [2.549, 7.981, 9.618], [1.161, 5.515, 9.79], [2.092, 0.289, 9.785], [2.282, 2.042, 10.518], [0.965, 7.272, 10.511], [5.498, 2.228, 10.453], [4.228, 7.452, 10.456], [2.485, 9.558, 11.272], [0.761, 4.332, 11.274], [5.587, 9.56, 11.338], [4.14, 4.332, 11.335], [4.136, 1.14, 12.475], [5.596, 6.36, 12.473], [0.598, 1.137, 12.507], [2.649, 6.36, 12.511], [0.834, 8.367, 13.27], [2.418, 3.144, 13.273], [5.672, 3.182, 13.322], [4.055, 8.402, 13.322], [0.84, 5.251, 14.24], [2.414, 10.475, 14.232], [4.054, 5.187, 14.327], [5.671, 10.406, 14.319], [0.811, 2.045, 15.281], [2.435, 7.27, 15.289], [4.05, 2.049, 15.257], [5.686, 7.271, 15.261], [0.827, 9.275, 16.237], [2.425, 4.048, 16.244], [4.04, 9.28, 16.234], [5.692, 4.074, 16.237], [0.82, 6.166, 17.19], [2.437, 0.934, 17.168], [4.061, 6.152, 17.191], [5.673, 0.906, 17.166], [0.769, 2.917, 18.133], [2.442, 8.102, 18.167], [4.106, 2.912, 18.129], [5.674, 8.117, 18.186], [0.825, 10.188, 19.11], [2.438, 4.957, 19.122], [4.051, 10.191, 19.1], [5.683, 5.039, 19.136]]}}], "notes_on_the_results": {"notes": ["in cell 1 one or more of the contact's atoms have at least four O neighbours, as in their oxide, which the mixed layer's thickness can miss; the barrier is that of this reacted interface", "at electron barriers under 0.37 eV the Fermi level is inside r²SCAN's own conduction band, whose electrons may hold the barrier up", "in 1 of its 2 cells the two crystals have mixed, so the interface isn't abrupt: the barrier there is that of the mixed layer found, and not of the contact's own crystal and face, and the interface energy includes the heat of that reaction, as far as this thin cell and short search let it go", "the search could add or remove atoms at the chemical potentials given, as if from a reservoir, and the interface energy includes what that gained; had the two crystals been their only source, with pure elements left over, the same cells would give −0.56 J/m², or less if those elements reacted in turn"]}, "run_times": ["structure search with the learned potential PET-MAD, 2 runs (172 to 193 atoms): 743 to 896 s each on 16 vCPUs (AMD EPYC).", "r²SCAN relaxation in our DFT code, 2 runs (172 to 193 atoms): 362 to 407 s each on 16 vCPUs (Intel Xeon).", "r²SCAN single point in our DFT code (193 atoms): 1,212 s on 60 vCPUs (Intel Xeon).", "r²SCAN single point in our DFT code (172 atoms): 299 s on 16 vCPUs (Intel Xeon)."]}